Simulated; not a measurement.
{"title": "Cl₂ breaking the Si–O back bond of (*O)₃SiF, on amorphous SiO₂ with 1.4 free OH per nm², at site 1", "sort": "cleavage of a back bond", "process": "chemical etching, by neutral molecules or atoms in a vacuum, with no ions, light or solvent", "equation": "(*O)₃SiF + Cl₂(g) → (*O)₂SiClF + *OCl", "notation": "A star marks an atom that is bound to the rest of the solid, a dot a dangling bond, and (g) one molecule or atom in the gas.", "surface": "amorphous SiO₂ with 1.4 free OH per nm². On the reacting Si atom, F took the place of OH. The values are those of this slab's site 1 alone, and a glass's other sites can differ widely, even with the same formula.", "molecules": ["Cl₂, chlorine"], "series": [{"series": "A molecule breaks one of a surface atom's bonds (the proton's relay: none; the surface: amorphous SiO₂ with 1.4 free OH per nm²; the site: 1; the bond: to *O (a back bond); the atom's end groups: F; the atom's bonds to the solid: 3)", "what_changes": "the etchant", "here": "Cl₂"}, {"series": "A molecule breaks one of a surface atom's bonds (the etchant: Cl₂; the proton's relay: none; the atom's end groups: F; the atom's bonds to the solid: 3; the kind of bond: one to the solid)", "what_changes": "the surface and its site", "here": "amorphous SiO₂ with 1.4 free OH per nm²; site 1; (*O)₃SiF; bond to *O (a back bond)"}, {"series": "A molecule breaks one of a surface atom's bonds (the etchant: Cl₂; the proton's relay: none; the surface: amorphous SiO₂ with 1.4 free OH per nm²; the site: 1; the atom's end groups at first: F; the kind of bond: one to the solid; the earlier steps' gas: HF)", "what_changes": "the number of earlier steps on that atom", "here": "0, (*O)₃SiF, bond to *O (a back bond)"}], "method": {"slab": "The slab was cut from a glass that the learned potential PET-MAD-S 1.6 quenched from the melt, and that r²SCAN+rVV10 relaxed to zero stress. Its lower part is held, and the cut bonds there are capped with H or OH. That potential chose which silanols to condense, and annealed the top, and r²SCAN+rVV10 then chose among several forms. For this record DFT relaxed all but the 34 held atoms of the slab's 94 (Si₂₉H₇O₅₇F), in a periodic cell of 12.05 by 12.04 Å at 91° (1.45 nm²) that is 25 Å high. The cell's sides and the held atoms' places were set beforehand, with our DFT code, another plane-wave PAW code.", "dft": "Plane-wave PAW DFT in VASP 6.6.1, with a cutoff of 500 eV, the Γ point alone, Gaussian smearing of 0.01 eV and a dipole correction. Each gas is one molecule in a box, at the same cutoff. The PAW datasets are VASP's Cl_h, F_GW_new, H_GW, O_GW_new and Si, whose projectors are applied in real space on slabs. Structures were converged on r²SCAN+rVV10's own forces, to 0.03 eV/Å unless a doubt says otherwise, by our optimiser, in which a learned potential only chooses the next point. Each energy is then a single point from a fresh start, with its total moment held at a whole number. Where a closed shell on a slab had orbitals that polarise easily, or a narrow gap, a start with opposed moments was tried too, and a triplet if that won, if the gap was narrow or, in r²SCAN+rVV10, if one atom had filled and empty levels close together. A molecule with a small gap was tried at other total moments. Other methods began from r²SCAN+rVV10's moments, and on a slab kept an open shell's total. The lowest state is given, and that search can miss a lower one. The values in HSE06-D3(BJ), rev-vdW-DF2 and RPBE are such single points on r²SCAN+rVV10's structures, and not those methods' own minima or saddles. RPBE has no dispersion term, so can put a state that dispersion binds, as it does a large adsorbed molecule, far too high. Short launches in RPBE start each run, seed its spins, and print the charges of r²SCAN+rVV10's orbitals, which they then hold still. Their energies and forces, of which VASP can warn, aren't used. HSE06's exact exchange is on VASP's coarser grid (PRECFOCK = Fast), which by an estimate puts about 1% of such cases off by 0.02 to 0.05 eV, or over 10% of a small value.", "search": "Paths were searched with the potential PET-MAD (PET-MAD-S 1.6, learned from r²SCAN without spin), with D3(BJ) added. From 3 choices of reacting atoms it relaxed 179 poses with the bonds half made, tried to climb from 26 of them to saddles, and drove the bonds from 16 other starts, and found 17 paths, repeats included. 3 of the lowest paths were then tried in DFT. The record gives one that runs downhill from the gas if there is one, and otherwise the lowest, preferring those without side reactions. Each saddle has a negative curvature in DFT, and was followed down on both sides. A lower path, or another reaction altogether, may exist. Any barrier between the gas and the path's start wasn't searched for in DFT. Beside those counts, a second search from 40 new starts, with another learned potential, offered DFT no further path. Paths that begin after some other reaction were refused. The lowest product was also sought by a second search, from new starts.", "clusters": "A value “on a cluster” is the slab's in HSE06-D3(BJ), plus the named method's less HSE06-D3(BJ)'s on H5Cl2FO3Si2, which is cut from each structure around the reacting atoms, with H on its 5 cut bonds. A gas is its own cluster. Those runs are PySCF's, all-electron and scalar-relativistic (X2C), with density fitting and no counterpoise correction. The functionals are in x2c-TZVPPall with added diffuse functions, and the VV10 and rVV10 terms are evaluated on densities that were converged without them. CCSD(T) is on restricted Hartree–Fock orbitals in x2c-TZVPPall, with a frozen core, and without the empty natural orbitals that MP2 and HSE06 hardly fill. MP2 adds those orbitals and the step to x2c-QZVPPall with diffuse functions, without extrapolating. Whatever the cluster leaves out, such as most of a molecule's binding by dispersion, stays the hybrid's. As a test of the cut, the change from r²SCAN+rVV10 to HSE06-D3(BJ) in the reaction energy differs by 0.03 eV between cluster and slab, or 7% of that value. In six steps of deposition, ωB97M-V's values on a cluster lay a mean 0.07 eV (6%) from its values on the whole slab in our DFT code, mostly binding more, and 0.19 eV (25%) for one adsorption.", "zero_point_terms": "They are harmonic, from the vibrations of 8 atoms at and around the reacting bonds, with all the others held. DFT's are from central differences of 0.03 Å, which soften the turning of an X–H, so that a free H₂'s or HF's reads up to about 200i cm⁻¹. "}, "known_errors": ["Where 17 saddles from the same search were set against experiments, mostly for small molecules on silicon and metals, r²SCAN+rVV10's energy from the gas was off by 0.38 eV on average (70% of their mean size), and too low in 16. Against seven measured activation energies of eliminations from silanes, halodisilanes and germanes in the gas, r²SCAN+rVV10 with zero-point terms was off by 0.18 eV on average (8%), and missed our mark on the changes between like reactions (0.28 eV off, or about 100% of their mean size). On those molecules ωB97M-V (7%) and CCSD(T) (5%) met our marks. The highest step of one atom's removal didn't predict the measured activation energies of eight whole etches of Si and SiO₂, and missed our mark. Three of those, all by halogens or their atoms, had a stage for which no path to a stable product was found, and the other five were off by 0.8 eV on average (about 80%). These checks, and any counts of repeated searches, are from calculations in our DFT code, another code. The quickest 26 of 28 steps that were searched afresh in both codes had the same sort of outcome, though in one a search found only a part of the path. Their r²SCAN+rVV10 barriers and other energies differed by a mean 0.018 eV (under 2%), and by at most 0.05 eV but for two reaction energies (0.13 and 0.28 eV), whose searches probably found different products. The other 2 weren't compared.", "In a random 44 steps with a whole barrier, a harder search from another seed moved that by a mean 0.04 eV (3%), and lowered no highest saddle by over 0.05 eV, but in two it found only a barrier 0.3 or 0.5 eV (5 or 48%) higher. Of eight with a partial or stray path, it lowered one by 1.05 eV (75% of those barriers' mean). Of 11 with no barrier, it gave a saddle in one. ", "Energies are electronic ones, extrapolated to no smearing, with no zero-point, thermal or entropy terms and no spin–orbit coupling. They hold for this slab and coverage, and the slab's size wasn't varied for this case."], "doubts": ["In this step both of the molecule's halves form new bonds. A step in which one atom is taken and the rest escapes as a radical wasn't searched, and may be easier.", "This is one patch of 1.5 nm² of one glass, whose sites differ from each other and from other patches'. It has strained small rings, and hollows about 5 Å deep. Its two silanols are a vicinal pair, with no hydrogen bond. One top Si is strongly flattened, and may be unusually reactive.", "Some of these results are doubtful; see the notes after them."], "reacting_bonds": {"mechanism_searched": "The reacting Si atom gains Cl, and the O atom from which it parts gains Cl.", "site_and_mechanism": "directly", "bonds_to_form": ["Si79–Cl95", "O80–Cl96"], "bonds_to_break": ["Cl95–Cl96", "Si79–O80"]}, "outcome": "One saddle was found on the path.", "values": [{"quantity": "barrier", "definition": "The energy of the saddle less that of the path's start.", "eV": null, "withheld_because": ["The single point of the saddle, whose energy is the one used, lies 0.56 eV below the run that made its structure, so the two are probably in different electronic states."]}, {"quantity": "saddle's energy from the gas", "definition": "The energy of the saddle less that of the reactants apart. It's negative where the saddle lies below the gas's level.", "eV": null, "withheld_because": ["The single point of the saddle, whose energy is the one used, lies 0.56 eV below the run that made its structure, so the two are probably in different electronic states."]}, {"quantity": "reverse barrier", "definition": "The energy of the saddle less that of the path's end.", "eV": null, "withheld_because": ["The single point of the saddle, whose energy is the one used, lies 0.56 eV below the run that made its structure, so the two are probably in different electronic states."]}, {"quantity": "largest rise", "definition": "Each method's own largest rise from one state to a later one, between the reactants and the products, among the states that it calculated. In r²SCAN+rVV10 it's from the path's start to the saddle.", "eV": null, "withheld_because": ["The single point of the saddle, whose energy is the one used, lies 0.56 eV below the run that made its structure, so the two are probably in different electronic states."]}, {"quantity": "adsorption energy", "definition": "The energy of the path's start less that of the reactants apart. It's negative where the gas binds, before it reacts. Only places near the reacting sites were searched.", "eV": {"r²SCAN+rVV10": -0.37, "CCSD(T) on a cluster": -0.35, "HSE06-D3(BJ)": -0.37, "rev-vdW-DF2": -0.34, "RPBE": 0.09, "ωB97M-V on a cluster": -0.35}, "agreement": "The slab's 3 methods with dispersion agree on the sign, and span 0.03 eV, or 8% of r²SCAN+rVV10's value. RPBE, without dispersion, has the opposite sign to r²SCAN+rVV10.", "zero_point_term_to_add_eV": {"r²SCAN+rVV10": 0.02}}, {"quantity": "reaction energy", "definition": "The energy of the path's end less that of the reactants apart. It's negative where the step releases energy. The product is the minimum in which this path ends, and may not be the lowest.", "eV": {"r²SCAN+rVV10": -0.35, "CCSD(T) on a cluster": -0.26, "HSE06-D3(BJ)": -0.33, "rev-vdW-DF2": -0.09, "RPBE": 0.59, "ωB97M-V on a cluster": -0.3}, "agreement": "The slab's 3 methods with dispersion agree on the sign, and span 0.26 eV, or 74% of r²SCAN+rVV10's value. RPBE, without dispersion, has the opposite sign to r²SCAN+rVV10.", "zero_point_term_to_add_eV": {"r²SCAN+rVV10": 0.03}}, {"quantity": "reaction energy to the lowest product found", "definition": "The same equation's energy, to the lowest product found, which was built from another form of it by exchanging two groups on the reacting atom, and relaxed by DFT. No path to that product was calculated. This case's series take this value. Its route or site: directly. In it Si79 is bonded to F94, O70, O68 and Cl95; O80 is bonded to Si75 and Cl96; Cl95 is bonded to Si79; Cl96 is bonded to O80.", "eV": {"r²SCAN+rVV10": -0.51, "HSE06-D3(BJ)": -0.49, "rev-vdW-DF2": -0.24, "RPBE": 0.27}, "agreement": "The slab's 3 methods with dispersion agree on the sign, and span 0.27 eV, or 53% of r²SCAN+rVV10's value. RPBE, without dispersion, has the opposite sign to r²SCAN+rVV10."}], "notes": ["No rate is given, since the barrier or the vibrations that were calculated don't support one.", "CCSD(T) on a cluster gave no energy for the saddle. A closed shell or a doublet on the cluster can't stand for the slab's spin.", "ωB97M-V on a cluster gave no energy for the saddle. A closed shell or a doublet on the cluster can't stand for the slab's spin."], "states": {"about": "All of these are r²SCAN+rVV10's, unless a key names another method. An atom's number is its place in the cell, and a bonded neighbour is any atom within about 1.3 times the sum of the covalent radii, which at a saddle can be a mere contact. Energies count from the surface before the step, with any arriving gas far away. An imaginary wavenumber is from DFT's curvature along a direction that the optimiser's model gave, so its size is roughly a lower limit. An atom's moment is that within its Voronoi cell. A slab's gap and edges are those of the whole thin slab at its k-points, surface states and underside included, so they aren't the material's own. Where a molecule has no bound empty level, its LUMO is a state of its box. The dipole is the whole cell's, and is positive where its positive end is on top. Bader's charges are from VASP's smooth valence density, in basins that critic2 found, and in tests lay up to 0.23 e from those of our DFT code (about 6% of Si's, and 10% of H's). ", "in_order": [{"state": "the surface before the step", "is": "a minimum", "lengths_Å": {"Si79–O80": 1.66}, "bonded_neighbours_Å": {"Si79": "F94 1.58, O70 1.62, O68 1.64, O80 1.66", "O80": "Si79 1.66, Si75 1.67"}, "bader_charges_e": {"Si79": 3.25, "O80": -1.61}, "gap_eV": {"r²SCAN+rVV10": 5.76, "HSE06-D3(BJ)": 6.88}, "band_edges_from_the_vacuum_eV": {"r²SCAN+rVV10": {"highest_filled": -8.06, "lowest_empty": -2.29}, "HSE06-D3(BJ)": {"highest_filled": -8.99, "lowest_empty": -2.11}}, "dipole_e_Å": -0.5, "angles_deg": {"Si79–O80–Si75": 124}}, {"state": "the arriving gas", "is": "a molecule of Cl₂", "lengths_Å": {"Cl95–Cl96": 1.99}, "bonded_neighbours_Å": {"Cl95": "Cl96 1.99", "Cl96": "Cl95 1.99"}, "bader_charges_e": {"Cl95": 0.0, "Cl96": 0.0}, "homo_lumo_gap_eV": {"r²SCAN+rVV10": 3.5, "HSE06-D3(BJ)": 4.8}}, {"state": "the path's start", "is": "a minimum", "energy_eV": -0.37, "lengths_Å": {"Si79–Cl95": 4.36, "O80–Cl96": 4.72, "Cl95–Cl96": 2.0, "Si79–O80": 1.65}, "bonded_neighbours_Å": {"Si79": "F94 1.58, O70 1.62, O68 1.64, O80 1.65", "O80": "Si79 1.65, Si75 1.67", "Cl95": "Cl96 2.00", "Cl96": "Cl95 2.00"}, "bader_charges_e": {"Si79": 3.25, "O80": -1.61, "Cl95": 0.03, "Cl96": -0.04, "sum over the atoms from the gas": -0.01}, "gap_eV": {"r²SCAN+rVV10": 3.62, "HSE06-D3(BJ)": 4.93}, "dipole_e_Å": -0.46}, {"state": "the saddle", "is": "a saddle", "lengths_Å": {"Si79–Cl95": 2.2, "O80–Cl96": 2.27, "Cl95–Cl96": 2.51, "Si79–O80": 1.94}, "angles_deg": {"Cl96–Cl95–Si79": 96, "O80–Si79–Cl95": 79, "Cl95–Cl96–O80": 67, "Si79–O80–Cl96": 113}, "imaginary_wavenumber_per_cm": 383, "bonded_neighbours_Å": {"Si79": "F94 1.58, O68 1.65, O70 1.67, O80 1.94, Cl95 2.20", "O80": "Si75 1.65, Si79 1.94", "Cl95": "Si79 2.20, Cl96 2.51", "Cl96": "Cl95 2.51"}, "bader_charges_e": {"Si79": 3.2, "O80": -1.26, "Cl95": -0.38, "Cl96": 0.01, "sum over the atoms from the gas": -0.37}, "moments_muB": {"cell": 2.0, "Cl96": 0.99, "Cl95": 0.46, "O80": 0.45}, "gap_eV": {"r²SCAN+rVV10": 1.28, "HSE06-D3(BJ)": 2.34}, "dipole_e_Å": -0.52}, {"state": "the path's end", "is": "a minimum", "energy_eV": -0.35, "lengths_Å": {"Si79–Cl95": 2.02, "O80–Cl96": 1.69, "Cl95–Cl96": 3.55, "Si79–O80": 3.38}, "bonded_neighbours_Å": {"Si79": "F94 1.58, O70 1.61, O68 1.62, Cl95 2.02", "O80": "Si75 1.65, Cl96 1.69", "Cl95": "Si79 2.02", "Cl96": "O80 1.69"}, "bader_charges_e": {"Si79": 3.19, "O80": -1.03, "Cl95": -0.74, "Cl96": 0.21, "sum over the atoms from the gas": -0.53}, "gap_eV": {"r²SCAN+rVV10": 4.09, "HSE06-D3(BJ)": 5.55}, "dipole_e_Å": -0.43}]}, "structures": {"about": "Positions in Å of the reacting groups and the atoms that hold them, with the vacuum along +z. The minima and saddles are r²SCAN+rVV10's. The slab is periodic in its plane, so two bonded atoms may be printed a cell apart.", "the path's start": "O68 11.75 6.10 13.35; O70 9.82 6.12 15.12; Si75 13.25 8.58 14.42; Si79 11.40 6.37 14.93; O80 12.13 7.79 15.36; F94 12.12 5.25 15.80; Cl95 8.43 9.18 16.43; Cl96 9.09 10.92 17.17", "the saddle": "O68 11.79 6.31 13.57; O70 9.76 5.70 14.96; Si75 13.42 8.67 14.45; Si79 11.20 6.54 15.09; O80 12.55 7.85 15.58; F94 11.86 5.61 16.20; Cl95 9.92 8.26 15.60; Cl96 11.70 9.57 16.79", "the path's end": "O68 11.55 6.08 13.24; O70 9.55 5.12 14.80; Si75 13.39 8.75 14.62; Si79 10.78 6.14 14.66; O80 12.85 8.36 16.14; F94 11.82 5.75 15.78; Cl95 10.02 7.99 15.00; Cl96 12.37 9.71 17.03"}, "notes_on_the_results": {"doubts": ["The total spin changes between the path's start and the saddle. The crossing between the spin states wasn't calculated, and may lie higher or slow the step.", "The total spin changes between the saddle and the path's end. The crossing between the spin states wasn't calculated, and may lie higher or slow the step."]}, "run_times": ["search for the lowest product with the learned potential PET-MAD and D3(BJ), 2 runs (96 atoms): 381 to 451 s each on 16 vCPUs (AMD EPYC, Intel Xeon).", "search for the step's paths with the learned potential PET-MAD and D3(BJ) (96 atoms): 2,797 s on 16 vCPUs (AMD EPYC).", "starts for a second search with the learned potential PET-MAD and D3(BJ) (96 atoms): 389 s on 8 vCPUs (AMD EPYC).", "searches for saddles and their ends with a learned potential, and not DFT (96 atoms): 127 s on one shared H100.", "first guesses at the step's saddles with the learned potential PET-MAD and D3(BJ) (96 atoms): 396 s on 16 vCPUs (AMD EPYC).", "relaxations with a learned potential, and not DFT (96 atoms): 51 s on one shared H100.", "checks of the proposed structures with the learned potential PET-MAD and D3(BJ) (96 atoms): 15 s on 8 vCPUs (Intel Xeon).", "single points of a molecule or a capped cluster in HSE06-D3(BJ), ωB97M-V, r²SCAN+rVV10, in a triple-zeta basis, in PySCF, 4 runs (2 to 13 atoms): 11 to 108 s each on 8 vCPUs (AMD EPYC, Intel Xeon).", "CCSD(T) of a molecule or a capped cluster in a triple-zeta basis, with MP2 in a quadruple-zeta one, in PySCF, 2 runs (2 to 11 atoms): 8 to 104 s each on 8 vCPUs (AMD EPYC, Intel Xeon).", "CCSD(T) of a molecule or a capped cluster in a triple-zeta basis, with MP2 in a quadruple-zeta one, in PySCF, 2 runs (13 atoms): 329 to 348 s each on 16 vCPUs (AMD EPYC)."]}